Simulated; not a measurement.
{"formula": "Ag4TeS5", "space_group": "I4/m", "property": "phonon spectrum", "method": {"name": "harmonic phonons by finite displacements in r²SCAN", "program": "The DFT code for the forces and phonopy 4.13 for the interpolation, with our own scripts for the force constants and sums", "known_error": "In our tests on crystals that r²SCAN makes metals without moments, the entropy at 298 K was typically 2% from the measured one and at worst 13% too low (13 crystals), the highest optical frequency at Γ, without any longitudinal shift, typically 4% and at worst 14% (14), and the zone's boundary wasn't tested."}, "notes": ["The force constants are from frozen waves at 4 distinct wavevectors, on a superlattice that is at least 10 Å across. The softest waves were calculated again with more k-points.", "The electrons are smeared by 0.15 eV, which weakens any anomaly that comes from the Fermi surface.", "The sums over the modes are given whether or not the crystal survives to each temperature, and leave out anharmonicity, thermal expansion and the electrons' part.", "The k-points can move a metal's low modes far: in our tests a denser mesh raised one by half in one metal, and made a large imaginary one real in another.", "An instability that the Fermi surface causes between the calculated wavevectors could be missed, as could a weak one to a uniform strain.", "The Debye temperature is that of a Debye spectrum with the same mean frequency, and can lie far from the usual one, which rests on the sound waves.", "The dispersion's lines are in the reciprocal axes of the conventional cell, and run from Γ up to the wave that doubles the primitive cell. A point with * is interpolated, which is least sure for the lowest branches, and can make a real mode imaginary.", "Wavevectors q are in the reciprocal axes of the conventional cell. After ≡ comes the shortest equivalent one.", "The values leave out spin–orbit coupling."], "structure": {"cell": {"a": 8.588, "c": 5.276}, "sites": [["Ag", "8h", 0.2035, 0.3986, 0], ["Te", "2a", 0, 0, 0], ["S", "2b", 0, 0, 0.5], ["S", "8h", 0.0832, 0.7061, 0]], "relaxed_in": "r²SCAN", "starting_structure": "a calculated one from the Alexandria database"}, "values": {"has_imaginary_modes": false, "highest_frequency_cm-1": 256, "optical_frequencies_at_gamma_cm-1": [67, 67, 68, 71, 74, 77, 77, 82, 87, 89, 89, 91, 123, 123, 162, 165, 172, 172, 204, 212, 212, 219, 227, 227, 228, 243, 247], "frequencies_at_zone_boundary_cm-1": {"q = (1/2, 1/2, 0)": [32, 37, 49, 51, 52, 60, 62, 71, 73, 73, 80, 87, 89, 99, 108, 146, 149, 153, 162, 167, 177, 210, 214, 214, 215, 224, 227, 231, 234, 237], "q = (0, 0, 1) ≡ (1, 0, 0)": [47, 47, 49, 55, 56, 58, 58, 66, 66, 67, 71, 92, 92, 92, 97, 118, 118, 152, 159, 185, 185, 211, 211, 213, 213, 217, 217, 236, 242, 243], "q = (1/2, 0, 1/2)": [52, 52, 63, 65, 67, 75, 76, 77, 80, 82, 87, 93, 98, 101, 111, 112, 122, 133, 144, 162, 177, 189, 204, 204, 206, 219, 226, 240, 245, 252]}, "dispersion_cm-1": {"(ζ, 0, 0)": {"ζ = 0": [0, 0, 0, 67, 67, 68, 71, 74, 77, 77, 82, 87, 89, 89, 91, 123, 123, 162, 165, 172, 172, 204, 212, 212, 219, 227, 227, 228, 243, 247], "ζ = 1/2*": [32, 32, 56, 57, 59, 63, 64, 70, 71, 75, 78, 83, 90, 98, 108, 120, 134, 158, 166, 174, 187, 191, 207, 211, 220, 222, 227, 235, 240, 244], "ζ = 1": [47, 47, 49, 55, 56, 58, 58, 66, 66, 67, 71, 92, 92, 92, 97, 118, 118, 152, 159, 185, 185, 211, 211, 213, 213, 217, 217, 236, 242, 243]}, "(ζ, ζ, 0)": {"ζ = 0": [0, 0, 0, 67, 67, 68, 71, 74, 77, 77, 82, 87, 89, 89, 91, 123, 123, 162, 165, 172, 172, 204, 212, 212, 219, 227, 227, 228, 243, 247], "ζ = 1/4*": [19, 24, 47, 60, 61, 63, 64, 68, 72, 72, 79, 86, 90, 105, 111, 127, 141, 153, 159, 170, 181, 196, 206, 216, 220, 226, 231, 233, 237, 243], "ζ = 1/2": [32, 37, 49, 51, 52, 60, 62, 71, 73, 73, 80, 87, 89, 99, 108, 146, 149, 153, 162, 167, 177, 210, 214, 214, 215, 224, 227, 231, 234, 237]}, "(0, 0, ζ)": {"ζ = 0": [0, 0, 0, 67, 67, 68, 71, 74, 77, 77, 82, 87, 89, 89, 91, 123, 123, 162, 165, 172, 172, 204, 212, 212, 219, 227, 227, 228, 243, 247], "ζ = 1/2*": [51, 51, 63, 63, 64, 72, 80, 84, 84, 89, 92, 92, 106, 106, 108, 111, 113, 130, 147, 147, 150, 178, 196, 196, 228, 229, 229, 240, 245, 256], "ζ = 1": [47, 47, 49, 55, 56, 58, 58, 66, 66, 67, 71, 92, 92, 92, 97, 118, 118, 152, 159, 185, 185, 211, 211, 213, 213, 217, 217, 236, 242, 243]}}, "density_of_states": {"bin_width_cm-1": 20, "percent_of_modes": [0, 2, 9, 19, 12, 8, 6, 6, 8, 7, 8, 10, 6]}, "mean_frequency_cm-1": 134, "mean_frequency_by_element_cm-1": {"Ag": 87, "Te": 123, "S": 173}, "debye_temperature_of_the_mean_frequency_K": 257, "widest_gap_cm-1": 0, "zero_point_energy_meV_per_atom": 24.9, "vibrational_free_energy_meV_per_atom": {"50 K": 24, "100 K": 18, "200 K": -7, "298 K": -43, "600 K": -197, "1000 K": -461}, "vibrational_entropy_J_per_K_mol_atoms": {"50 K": 6.2, "100 K": 16.1, "200 K": 30.5, "298 K": 39.9, "600 K": 56.9, "1000 K": 69.6}, "isochoric_heat_capacity_J_per_K_mol_atoms": {"50 K": 10.4, "100 K": 18.1, "200 K": 22.8, "298 K": 23.9, "600 K": 24.7, "1000 K": 24.8}, "isochoric_specific_heat_at_298_K_J_per_g_K": 0.332, "mean_on_site_force_constant_N_per_m": {"Ag": 58, "Te": 131, "S": 64}, "rms_displacement_along_one_axis_at_298_K_Å": {"Ag": 0.121, "Te": 0.097, "S": 0.135}, "rms_displacement_along_one_axis_at_0_K_Å": {"Ag": 0.046, "Te": 0.037, "S": 0.062}, "rms_displacement_by_axis_at_298_K_Å": {"Ag": {"c": 0.118, "perpendicular to c": 0.123}, "Te": {"c": 0.079, "perpendicular to c": 0.104}, "S": {"c": 0.137, "perpendicular to c": 0.134}}}, "ground_state": {"method": "r²SCAN", "program": "dft", "energy_above_hull_meV_per_atom": 56, "magnetic_order": "none"}, "notes_on_the_results": {"notes": ["The zone's boundary is listed only where a wave doubles the cell. The softest mode there has 38% of its kinetic energy on S, 32% on Ag and 30% on Te, and moves the atoms mostly perpendicular to c. S moves furthest.", "The spectrum has no gap wider than 6 cm⁻¹."]}, "run_times": {"this_property": ["r²SCAN single point (10 atoms, 360 k-points): 22 s on 4 vCPUs (AMD EPYC).", "r²SCAN single point, 58 runs: from 16 s (10 atoms, 864 k-points) to 2.1 min (20 atoms, 432 k-points) on 16 vCPUs (AMD EPYC), summing to 50 min.", "phonopy, phonon spectrum and thermal properties from given force constants (10 atoms): 2 s on 4 vCPUs (Intel Xeon).", "phonopy, phonon density of states from given force constants (10 atoms): 1 s on 4 vCPUs (Intel Xeon).", "phonopy, phonon dispersion from given force constants (10 atoms): 1 s on 4 vCPUs (Intel Xeon).", "Together these used 13 vCPU-hours."]}}